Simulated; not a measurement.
{"formula": "C16H16N2O3", "space_group": "P-1", "property": "refractive index and optical absorption", "method": {"name": "r²SCAN+rVV10 by independent particles, moved to HSE06's gap, without excitons, local fields, phonons or spin–orbit coupling", "program": "dft", "known_error": "In our tests on three crystals of molecules or rare-gas atoms the refractive index was 6 to 9% too high, partly because their relaxed cells are denser than the measured ones."}, "notes": ["Local fields, which are strong in a molecule or a molecular ion, would lower the index most along its bonds, and can halve the birefringence, though they hardly changed a carbonate's.", "The onsets rest on HSE06's gap, which is too narrow in such crystals, and leave out excitons, which lower a real edge and so take back much of that error, or reverse it. In our two tests, that gap lay 0.3 and 0.4 eV above the measured edge of absorption.", "Coordinates of k are in the reciprocal axes of the conventional cell.", "The remaining notes are on the crystal's structure and ground state.", "In a crystal of molecules, the gap in r²SCAN+rVV10 was typically 35 to 45% narrower than by G₀W₀ in our tests."], "values": {"refractive_index_at_long_wavelengths": 1.86, "electronic_permittivity": 3.45, "refractive_index_at_589_nm": 1.95, "refractive_index_at_589_nm_by_polarisation": {"at 51° from c": 1.62, "at 38° from a": 1.97, "at 51° from b": 2.21}, "birefringence_at_long_wavelengths": 0.459, "birefringence_at_589_nm": 0.595, "abbe_number": 11, "onset_of_direct_absorption_at_1_per_μm_eV": 3.46, "onset_above_band_gap_eV": 0.08, "onset_of_direct_absorption_at_10_per_μm_eV": 3.53, "direct_absorption_at_589_nm_per_μm": 0, "efficiency_of_an_ideal_solar_cell_0.5_μm_thick_by_direct_absorption_percent": 1.4}, "structure": {"cell": {"a": 7.828, "b": 8.142, "c": 10.662, "alpha": 77.32, "beta": 73.07, "gamma": 78.93}, "sites": [["C", "2i", 0.0289, 0.1647, 0.0712], ["C", "2i", 0.0866, 0.5266, 0.2187], ["C", "2i", 0.0878, 0.2596, 0.5509], ["C", "2i", 0.095, 0.3868, 0.748], ["C", "2i", 0.1288, 0.3813, 0.1544], ["C", "2i", 0.1426, 0.2496, 0.6666], ["C", "2i", 0.1464, 0.1309, 0.4763], ["C", "2i", 0.1904, 0.0491, 0.106], ["C", "2i", 0.2321, 0.5864, 0.2399], ["C", "2i", 0.2584, 0.1058, 0.7039], ["C", "2i", 0.2557, 0.9844, 0.5187], ["C", "2i", 0.3116, 0.9721, 0.6338], ["C", "2i", 0.3484, 0.1486, 0.0651], ["C", "2i", 0.3902, 0.7023, 0.4974], ["C", "2i", 0.4055, 0.5101, 0.2057], ["C", "2i", 0.4495, 0.3625, 0.1455], ["H", "2i", -0.0003, 0.3698, 0.5173], ["H", "2i", 0.0491, 0.1957, 0.9633], ["H", "2i", 0.0948, 0.8923, 0.8865], ["H", "2i", 0.1221, 0.6087, 0.8567], ["H", "2i", 0.1038, 0.1395, 0.3868], ["H", "2i", 0.1598, 0.0003, 0.2132], ["H", "2i", 0.2039, 0.7011, 0.2823], ["H", "2i", 0.2263, 0.9398, 0.0549], ["H", "2i", 0.3065, 0.0978, 0.791], ["H", "2i", 0.3083, 0.6502, 0.595], ["H", "2i", 0.3948, 0.8603, 0.6701], ["H", "2i", 0.3909, 0.1873, 0.9568], ["H", "2i", 0.4079, 0.618, 0.4271], ["H", "2i", 0.4644, 0.0761, 0.0976], ["H", "2i", 0.5168, 0.5595, 0.2185], ["H", "2i", 0.522, 0.7166, 0.506], ["O", "2i", 0.2177, 0.4182, 0.7891], ["O", "2i", 0.3007, 0.8608, 0.4438], ["O", "2i", 0.3972, 0.7147, 0.8898], ["N", "2i", -0.0022, 0.6803, 0.8752], ["N", "2i", 0.3027, 0.3022, 0.1253]], "relaxed_in": "r²SCAN+rVV10", "starting_structure": "a measured one from the Crystallography Open Database"}, "ground_state": {"method": "r²SCAN+rVV10", "program": "dft", "energy_above_hull_meV_per_atom": 184, "magnetic_order": "none"}, "notes_on_the_results": {"notes": ["Every transition is moved up by 0.70 eV, which makes the least direct gap 3.39 eV, as in HSE06. That is also its band gap, to within 0.02 eV.", "The transition across r²SCAN+rVV10's least direct gap, at the zone-boundary point k = (0.5, 0.5, 0.5), is forbidden or nearly so: its Kane energy 2|p|²/m is under 0.01 eV. The first transition at that point whose mean Kane energy is 1 eV or more lies 0.15 eV higher.", "Some polarisation reaches 1 per μm at 3.44 eV, and at 3.59 eV all of them do, a spread of 0.15 eV. The first polarisation lies at 38° from a and the last at 48° from c, 88° apart.", "Up to 10 eV, the mean ε₂, smoothed by 0.1 eV, has 6 peaks, of which the lowest in energy and the most prominent are 6.6 at 3.6 eV, 2.8 at 4.3 eV, 2.9 at 5.0 eV and 3.1 at 6.7 eV.", "The remaining notes are on the crystal's structure and ground state.", "Its volume ends 7% smaller than in the measured structure from which it began. The calculation leaves out thermal and zero-point expansion."]}, "run_times": {"this_property": ["HSE06 single point with band energies (74 atoms, 18 k-points, bands at 7 k-points): 84 s on 32 vCPUs (Intel Xeon).", "r²SCAN+rVV10 single point with independent-particle optics (74 atoms, 36 k-points, 271 bands, k·p interpolation between the k-points): 92 s on 16 vCPUs (Intel Xeon).", "r²SCAN+rVV10 single point with independent-particle optics (74 atoms, 36 k-points, 1 k-point for the optics, 99 empty bands): 62 s on 16 vCPUs (Intel Xeon).", "Together these used 86 vCPU-minutes."]}}